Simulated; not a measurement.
{"formula": "BiCuOSe", "space_group": "P4/nmm", "property": "electronic permittivity and Born charges", "method": {"name": "HSE06 perturbation theory, with the ions held, on the structure from r²SCAN", "program": "dft", "known_error": "In our tests of HSE06 on 19 crystals without moments, the electronic permittivity was typically 2% from the measured one, and at worst 35% too low."}, "notes": ["The structure's stability wasn't tested in HSE06.", "The remaining notes are on the crystal's structure and ground state.", "The ground state's two gaps alone don't show whether spin–orbit coupling has inverted the bands.", "r²SCAN puts Cu's and Ag's filled d levels too high, so such a compound's gap is typically 0.6 to 1.1 eV too narrow, and can close.", "With spin–orbit coupling a gap in r²SCAN is usually too narrow, unless the bands are inverted, so it needn't be nearer the real one than the gap without."], "caution": "Some of these results are doubtful; see the notes after them.", "structure": {"origin_choice": 2, "cell": {"a": 3.916, "c": 9.035}, "sites": [["Bi", "2c", 0.25, 0.25, 0.3612], ["Cu", "2a", 0.75, 0.25, 0], ["O", "2b", 0.75, 0.25, 0.5], ["Se", "2c", 0.25, 0.25, 0.8276]], "relaxed_in": "r²SCAN", "starting_structure": "a calculated one from the Materials Project"}, "values": {"electronic_permittivity": null, "refractive_index": null, "principal_refractive_indices": null, "birefringence": null, "reflectance_below_the_gap": null, "electronic_polarisability_Å3_per_formula_unit": null, "electronic_permittivity_tensor": null, "born_charges_e": null}, "ground_state": {"method": "r²SCAN", "program": "dft", "energy_above_hull_meV_per_atom": 0, "magnetic_order": "none"}, "notes_on_the_results": {"notes": ["The numbers that follow are only as calculated, and are too unsure to count as results. The response to a field didn't converge with the k-points of our usual mesh, and no finer one was run.", "Electronic permittivity ε∞, with the ions held: 10.74 in the plane of a and b and 9.35 along c, with a mean of 10.27. Well below the gap and above the vibrations, the mean gives a refractive index of 3.205, and the birefringence is 0.218, with the lower index for a field along c.", "Born charges in e, as means over directions: Bi +6.07, Cu +1.16, O −4.12, Se −3.11 (principal values −3.30, −3.30 and −2.72).", "Where the gap without exact exchange is narrow or closed, as it is here, HSE06's electronic permittivity can be far off.", "Spin–orbit coupling more than halves the gap in r²SCAN, so these values, which leave it out, may be far off."]}, "run_times": {"this_property": ["HSE06 single point (8 atoms, 64 k-points): 13 s on 16 vCPUs (AMD EPYC).", "HSE06 DFPT permittivity and Born charges with their ground state (8 atoms, 64 k-points): 4.1 min on 16 vCPUs (AMD EPYC).", "Together these used 69 vCPU-minutes."]}}